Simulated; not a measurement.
{"property": "formation energy and charge levels of a defect in a 2D semiconductor or insulator", "host": "monolayer HfS₂ (1T)", "formula": "HfS2", "defect": "Hf on a site of S beside a vacancy on a site of S in the same plane of atoms", "symbol": "Hf_S–v_S", "series": ["Atoms on a site of S, beside a vacancy on a site of S in the same plane of atoms, in monolayer HfS₂, with what is put in changing", "Monolayers with Hf on the site of an anion beside a vacancy on the site of an anion in the same plane of atoms, with the host changing"], "method": "Plane-wave PAW DFT in our DFT code, on a free-standing monolayer that repeats only in its plane, with no symmetry and no vibrations. r²SCAN+rVV10 made 88 rough relaxations in a cell of 36 sites at one k-point, from different sites, remade bonds, random moves and net spins, and from the lowest neutral shapes among 120 relaxations in a learned potential. The search had no starts from the learned potential PET-MAD. In 3,051 other cases its starts gave a neutral form over 0.1 eV (4% of a typical gap) below the other first starts' in 1.0%, and such a form of another defect in 2.4%. That test covered only neutral states. r²SCAN+rVV10 relaxed the lowest few at each charge in the main cell of 108 sites at Γ, and HSE06, which has no dispersion here, relaxed the lowest few of those, and each charge's shape at the next. r²SCAN+rVV10 also tried HSE06's lowest. rev-vdW-DF2 relaxed only r²SCAN+rVV10's lowest, or failing that HSE06's. Each of these three functionals has its own lattice, which is held. Forces were brought under 0.025 eV/Å. The charges from −2 to +2 were tried. The screened hybrid is a single point on HSE06's structure. It is r²SCAN with a share of exact exchange that follows the sheet's calculated screening, from 10% at short range to 100% at long range. Spin–orbit coupling is only in the values that name it, which are single points with any moment along the normal. Each listed charge's lowest state in the main cell was tested by our DFT code's search for lower electronic states. A charged cell is corrected to a lone defect by our own form of the dielectric-slab correction (after Komsa and others, Phys. Rev. X 4, 031044), with r²SCAN+rVV10's static polarisabilities and the far atoms' potentials.", "lab_check_and_known_error": "This kind missed its lab check for levels, sites and ionisation energies, and passed it for the type of doping. The levels were measured by tunnelling in Mo and W dichalcogenides on substrates, while these sheets are free, and are themselves uncertain by 0.1 to 0.35 eV. With spin–orbit shifts added, HSE06's one-electron levels missed 21 measured depths by 0.30 eV on average (14% of the gap, against a mark of 10%), mostly by being shallower, and ordered 87% of clearly different pairs rightly. Its charge transition levels missed 12 by 0.29 eV (15%), the screened hybrid's by 0.27 (14%), and both ordered only 55% rightly. HSE06 had the measured type of doping in 24 of 26 cases, and the site, shape or spin in 10 of 14, some of them measured on thicker crystals, and two hosts' ionisation energies missed by 3% on average. Before doubtful measurements were set aside those were 25 of 29, 10 of 15 and, for three hosts, 6%. No formation energy was checked against a measurement. In r²SCAN+rVV10, and mostly in Mo and W dichalcogenides, a cell about twice as large moved formation energies and levels by 0.02 eV on average (under 1% of the mean energy or gap), though a shallow carrier's can move by 0.2. In that functional VASP repeated 49 formation energies to 0.02 eV on average (0.7% of their mean size), and 99 levels to under 0.01 eV (0.3% of the gap). In 59 cases from across this kind, a search with three times the starts found an HSE06 state that was over 0.1 eV lower (4% of a typical gap) at 10 of 195 charges, by up to 0.85 eV, though at none in a Mo or W dichalcogenide.", "definitions": "A defect counts as named while its guests stay near their sites and no other atom leaves its own by most of a bond. Other defects of the same atoms, such as swaps, weren't searched in full. Charge transition levels are thermodynamic, between the lowest shapes and spins found at each charge, and include the weakly screened energy of charging a sheet in vacuum. Of the band gaps, only the screened hybrid's and G₀W₀'s have that energy too, so a level just beyond another method's edge (a negative depth) can be inside a free sheet's gap. The screened hybrid's depths can be a few tenths of an eV too large, as its gap is mostly wider than G₀W₀'s and lacks spin–orbit coupling. A substrate or a dielectric would narrow the gap, and make donors and acceptors shallower. A carrier spreads over the cell if its mean weight on the outer half of the atoms is over 60% of that on all. A charge that is only such a carrier isn't counted, and a method that doesn't hold a charge has no value for its levels. A defect that is positive at mid-gap acts as a donor, and one that is negative as an acceptor, while a neutral one may still be a deep trap. There two charges are given where a level lies within 0.1 eV, and a neutral defect's spread carrier counts as given up. The screening length is 2π times the in-plane polarisability. One-electron levels are Kohn–Sham eigenvalues above that method's valence band, aligned by the far atoms with no charge correction. They're among the ten bands on either side of the last filled one, less those that spread over the cell. Without spin or spin–orbit coupling each holds two electrons. HSE06's solid reservoirs have r²SCAN+rVV10's cells, which are scaled to its own minimum unless they hold layers, chains or molecules. In a limit that is rich in one of the host's elements, the monolayer sets the other's, and no further compound is considered. A method in which the monolayer is unstable against its elements has no such limits. Heights count from the bent sheet, and nearest atoms are in Å from the defect's middle, with z along the normal. Moments are Hirshfeld's. A small v is a vacancy.", "notes": ["Hf_S–v_S(0) is counted, in r²SCAN+rVV10 and the runs that start from it, with a net spin of 2 μB (but nearer 0 with spin–orbit coupling, where it's free) and another shape. There: One S lies 0.05 Å beyond the sheet's outer plane of atoms, in line with a site of S on the sheet's far side along the normal, with 4 Hf at 2.54, 2.60, 2.66 and 2.71 Å. One Hf lies 0.48 Å outwards and 1.04 Å sideways from a site of S, with 3 S at 2.51, 2.54 and 2.60 Å and 4 Hf at 2.85, 2.91, 3.47 and 3.60 Å. A site of S is empty, and around it Hf–Hf is 3.61, 3.87 and 4.07 Å, against 3.63 Å in the perfect sheet. A site of S is empty, and around it Hf–Hf is 3.57, 3.93 and 4.12 Å, against 3.63 Å in the perfect sheet. The sheet bends by 0.5 Å across the cell.", "Hf_S–v_S(0) has another spin within 0.05 eV in HSE06, so its spin is undecided.", "Hf_S–v_S(-2) fits the model of its charge poorly, so its correction is less sure.", "At the charge 0 the atoms ended as another defect than HSE06's, or didn't settle, in rev-vdW-DF2, so those values are left out.", "The charge +3 wasn't tried, and may be stable too."], "host_values": {"lattice_constants_Å": {"HSE06": [3.649], "r²SCAN+rVV10": [3.633], "rev-vdW-DF2": [3.629]}, "bonds_in_HSE06_Å": {"Hf–S": [2.55]}, "band_gap_eV": {"HSE06": 2.18, "screened hybrid": 3.05, "r²SCAN+rVV10": 1.63, "rev-vdW-DF2": 1.22, "r²SCAN+rVV10 with spin–orbit coupling": 1.56, "G₀W₀ from r²SCAN, on HSE06's structure": 3.04}, "valence_band_from_the_vacuum_eV": {"HSE06": -7.06, "screened hybrid": -7.5, "r²SCAN+rVV10": -6.71, "rev-vdW-DF2": -6.52, "r²SCAN+rVV10 with spin–orbit coupling": -6.64}, "static_screening_length_in_r²SCAN+rVV10_Å": 101.8, "carriers_trapped_by_the_perfect_sheet": {"about": "In the same cells and methods, the sheet with no defect was searched for a pair of holes or of electrons that traps itself, from joined atoms and broken bonds, and in HSE06 for a single carrier, from a few distortions. A positive depth means that they are lower trapped than in the band, and a negative one that the state is metastable. No barrier to trapping was calculated, and none of this was checked against a measurement.", "states": [{"carriers": "two holes", "structure_in_HSE06": "Of the host's atoms, these have drawn together: S–S from 3.65 to 2.09 Å. Of the host's atoms, these have drawn apart: Hf–S from 2.55 to 3.66 Å (×2). The sheet bends by 0.2 Å across the cell.", "transition": "(+2/0)", "above_the_valence_band_eV": {"HSE06": -0.27, "screened hybrid": 0.06, "r²SCAN+rVV10": -0.7}}]}, "formation_energy_eV_per_formula_unit": {"HSE06": -5.32, "r²SCAN+rVV10": -5.21, "rev-vdW-DF2": -4.72}}, "formation_energy_when_neutral_eV": {"caution": "Some of these results are doubtful; see the notes after them.", "from hcp Hf and α-S": {"HSE06": 9.14, "r²SCAN+rVV10": 9.23}, "Hf-rich": {"HSE06": 3.83, "r²SCAN+rVV10": 4.02}, "S-rich": {"HSE06": 14.46, "r²SCAN+rVV10": 14.44}, "notes_on_the_results": {"caution": ["The defect overlaps its images, so this value depends on the cell's size. In r²SCAN+rVV10 it moves by +0.31 eV from Γ to the zone's boundary. At the charge 0, r²SCAN+rVV10 has another shape or spin than HSE06, and rev-vdW-DF2 starts from that."]}}, "energy_to_part_it_into_its_two_neutral_defects_eV": {"HSE06": 0.47, "r²SCAN+rVV10": 0.27}, "charge_with_the_Fermi_level_at_mid_gap": {"HSE06": "+2", "screened hybrid": "+2", "r²SCAN+rVV10": "+2"}, "charges_stable_within_the_gap": {"HSE06": [2, 1, 0], "screened hybrid": [2, 1, 0, -1]}, "charge_transition_levels": [{"transition": "(+2/+1)", "from_the_vacuum_eV": {"HSE06": -5.68, "screened hybrid": -5.72, "r²SCAN+rVV10": -5.75, "rev-vdW-DF2": -5.9, "r²SCAN+rVV10 with spin–orbit coupling": -5.75}, "above_the_valence_band_eV": {"HSE06": 1.38, "screened hybrid": 1.78, "r²SCAN+rVV10": 0.95, "rev-vdW-DF2": 0.62, "r²SCAN+rVV10 with spin–orbit coupling": 0.89}, "below_the_conduction_band_eV": {"HSE06": 0.8, "screened hybrid": 1.28, "r²SCAN+rVV10": 0.67, "rev-vdW-DF2": 0.61, "r²SCAN+rVV10 with spin–orbit coupling": 0.67}}, {"transition": "(+1/0)", "caution": "Some of these results are doubtful; see the notes after them.", "from_the_vacuum_eV": {"HSE06": -5.25, "screened hybrid": -5.25, "r²SCAN+rVV10": -5.35, "r²SCAN+rVV10 with spin–orbit coupling": -5.34}, "above_the_valence_band_eV": {"HSE06": 1.81, "screened hybrid": 2.25, "r²SCAN+rVV10": 1.36, "r²SCAN+rVV10 with spin–orbit coupling": 1.3}, "below_the_conduction_band_eV": {"HSE06": 0.37, "screened hybrid": 0.81, "r²SCAN+rVV10": 0.27, "r²SCAN+rVV10 with spin–orbit coupling": 0.26}, "notes_on_the_results": {"caution": ["At the charge 0, r²SCAN+rVV10 has another shape or spin than HSE06, and rev-vdW-DF2 starts from that."]}}, {"transition": "(0/-1)", "caution": "Some of these results are doubtful; see the notes after them.", "from_the_vacuum_eV": {"HSE06": -4.72, "screened hybrid": -4.76}, "above_the_valence_band_eV": {"HSE06": 2.34, "screened hybrid": 2.74}, "below_the_conduction_band_eV": {"HSE06": -0.16, "screened hybrid": 0.32}, "notes_on_the_results": {"caution": ["At the charge 0, r²SCAN+rVV10 has another shape or spin than HSE06, and rev-vdW-DF2 starts from that."]}}, {"transition": "(-1/-2)", "from_the_vacuum_eV": {"HSE06": -4.33, "screened hybrid": -4.29}, "above_the_valence_band_eV": {"HSE06": 2.72, "screened hybrid": 3.2}, "below_the_conduction_band_eV": {"HSE06": -0.54, "screened hybrid": -0.15}}], "agreement_of_the_methods": "HSE06 and r²SCAN+rVV10 agree on the sign of the formation energy from the elements, and span 0.09 eV, or 1% of the largest. HSE06, screened hybrid and r²SCAN+rVV10 agree on its charge at mid-gap. From the vacuum, the 4 functionals' (+2/+1) levels span 0.22 eV, or 10% of HSE06's gap. From the vacuum, the 3 functionals' (+1/0) levels span 0.10 eV, or 5% of HSE06's gap. From the vacuum, the 2 functionals' (0/-1) levels span 0.04 eV, or 2% of HSE06's gap. From the vacuum, the 2 functionals' (-1/-2) levels span 0.04 eV, or 2% of HSE06's gap.", "states": [{"charge": 2, "method": "HSE06", "net_spin_μB": 0, "structure": "One Hf lies 0.58 Å outwards and 1.37 Å sideways from a site of S, with 2 S at 2.45 Å and 4 Hf at 2.90, 2.96, 3.46 and 4.02 Å. A site of S is empty, and around it Hf–Hf is 4.17, 4.27 and 4.32 Å, against 3.65 Å in the perfect sheet. The two sites are 3.65 Å apart, in one plane of atoms. Of the host's atoms, these have drawn together: Hf–Hf from 3.65 to 3.30 Å. The sheet bends by 0.4 Å across the cell.", "Bader_charges_e": ["Hf +0.79"], "one_electron_levels_in_the_gap_eV": {"HSE06": ["0.20: filled, 69% on Hf, 31% on S", "1.19: filled, 69% on Hf, 31% on S", "1.37: filled, 71% on Hf, 29% on S"], "r²SCAN+rVV10 with spin–orbit coupling": ["0.05 (×2): filled", "0.93 (×2): filled", "1.08 (×2): filled"]}, "charge_correction_eV": 2.15, "nearest_atoms": ["Hf -0.15 -1.55 1.63", "S -2.41 -0.76 1.12", "S -0.74 -3.88 1.14", "Hf 2.84 0.28 -0.32", "Hf -0.79 -0.18 -0.84", "Hf 0.93 -2.99 -0.71", "Hf 1.24 3.56 -0.48", "Hf -2.92 3.56 -0.50", "Hf -2.57 -2.94 -0.41", "S 4.44 -0.81 1.25", "S 2.64 -3.85 1.09", "S 2.64 2.33 1.19", "S -4.33 2.40 1.20", "S 0.97 5.38 1.20", "S -2.65 5.39 1.18", "S -0.83 4.41 -1.61", "S -2.64 1.35 -1.67", "S 0.97 1.35 -1.70", "S 2.86 -1.79 -1.77"]}, {"charge": 1, "method": "HSE06", "net_spin_μB": 1, "structure": "One Hf lies 0.59 Å beyond the sheet's outer plane of atoms, bridging two atoms, with 2 S at 2.44 Å and 4 Hf at 2.89, 2.96, 3.34 and 4.02 Å. A site of S is empty, and around it Hf–Hf is 3.30, 3.68 and 3.78 Å, against 3.65 Å in the perfect sheet. A site of S is empty, and around it Hf–Hf is 4.17, 4.26 and 4.29 Å, against 3.65 Å in the perfect sheet. The two sites are 3.65 Å apart, in one plane of atoms. Of the host's atoms, these have drawn together: Hf–Hf from 3.65 to 3.29 Å. The sheet bends by 0.4 Å across the cell.", "largest_moments_μB": ["Hf 0.28", "Hf 0.12", "Hf 0.08", "Hf 0.06", "Hf 0.05", "Hf 0.05"], "Bader_charges_e": ["Hf +0.73"], "one_electron_levels_in_the_gap_eV": {"HSE06": ["0.20: up, filled, 69% on Hf, 31% on S", "1.12: up, filled, 67% on Hf, 33% on S", "1.31: up, filled, 74% on Hf, 26% on S", "1.64: up, filled, 64% on Hf, 36% on S", "0.30: down, filled, 70% on Hf, 30% on S", "1.25: down, filled, 67% on Hf, 33% on S", "1.47: down, filled, 73% on Hf, 27% on S"], "r²SCAN+rVV10 with spin–orbit coupling": ["0.04: filled", "0.14: filled", "0.87: filled", "0.98: filled", "1.02: filled", "1.17: filled", "1.34: filled"]}, "charge_correction_eV": 0.62, "nearest_atoms": ["Hf -0.19 -1.56 1.68", "S -2.42 -0.72 1.15", "S -0.67 -3.91 1.18", "Hf 2.83 0.26 -0.26", "Hf -0.78 -0.17 -0.79", "Hf 0.94 -2.99 -0.65", "Hf 1.26 3.56 -0.44", "Hf -2.91 3.54 -0.52", "Hf -2.53 -2.91 -0.27", "S 4.48 -0.81 1.29", "S 2.67 2.34 1.23", "S 2.67 -3.86 1.12", "S -4.32 2.41 1.18", "S 0.98 5.39 1.23", "S -2.65 5.38 1.17", "S -0.80 4.41 -1.59", "S 0.99 1.35 -1.65", "S -2.62 1.34 -1.69", "S 2.89 -1.79 -1.73"], "next_states_found": [{"higher_by_eV": {"HSE06": 0.18}, "net_spin_μB": 3, "structure": "One Hf lies 0.50 Å outwards and 1.21 Å sideways from a site of S, with 2 S at 2.52 Å and 4 Hf at 2.88, 2.92, 3.46 and 3.56 Å. A site of S is empty, and around it Hf–Hf is 4.15, 4.24 and 4.35 Å, against 3.65 Å in the perfect sheet. The two sites are 3.65 Å apart, in one plane of atoms. Of the host's atoms, these have drawn together: Hf–Hf from 3.65 to 3.27 Å. The sheet bends by 0.5 Å across the cell."}]}, {"charge": 0, "method": "HSE06", "net_spin_μB": 0, "structure": "One Hf lies 0.61 Å beyond the sheet's outer plane of atoms, bridging two atoms, with 2 S at 2.44 Å and 4 Hf at 2.87, 2.94, 3.28 and 4.06 Å. A site of S is empty, and around it Hf–Hf is 3.27, 3.62 and 3.73 Å, against 3.65 Å in the perfect sheet. A site of S is empty, and around it Hf–Hf is 4.18, 4.26 and 4.29 Å, against 3.65 Å in the perfect sheet. The two sites are 3.65 Å apart, in one plane of atoms. Of the host's atoms, these have drawn together: Hf–Hf from 3.65 to 3.27 Å and Hf–Hf from 3.65 to 3.30 Å. The sheet bends by 0.3 Å across the cell.", "Bader_charges_e": ["Hf +0.71"], "one_electron_levels_in_the_gap_eV": {"HSE06": ["0.30: filled, 71% on Hf, 29% on S", "1.19: filled, 67% on Hf, 33% on S", "1.44: filled, 74% on Hf, 26% on S", "1.75: filled, 64% on Hf, 36% on S"], "r²SCAN+rVV10 with spin–orbit coupling": ["0.24: filled", "0.27: filled", "1.02: filled", "1.05: filled", "1.35: filled", "1.40 (×2): filled", "1.44: filled"]}, "nearest_atoms": ["Hf -0.22 -1.58 1.73", "S -0.65 -3.91 1.21", "S -2.43 -0.72 1.17", "Hf 2.81 0.24 -0.27", "Hf -0.75 -0.18 -0.72", "Hf 0.94 -2.97 -0.59", "Hf 1.28 3.55 -0.42", "Hf -2.90 3.53 -0.52", "Hf -2.52 -2.91 -0.20", "S 4.50 -0.79 1.30", "S 2.69 -3.85 1.17", "S 2.70 2.34 1.24", "S -4.31 2.40 1.17", "S 1.00 5.39 1.25", "S -2.64 5.38 1.19", "S -0.78 4.44 -1.58", "S 0.99 1.38 -1.63", "S -2.58 1.35 -1.69", "S 2.93 -1.82 -1.71", "S -0.93 -2.13 -2.12"], "next_states_found": [{"higher_by_eV": {"HSE06": 0.04}, "net_spin_μB": 2, "structure": "One Hf lies 0.48 Å outwards and 1.23 Å sideways from a site of S, with 2 S at 2.48 and 2.50 Å and 4 Hf at 2.90, 2.92, 3.40 and 3.49 Å. A site of S is empty, and around it Hf–Hf is 4.16, 4.26 and 4.32 Å, against 3.65 Å in the perfect sheet. The two sites are 3.65 Å apart, in one plane of atoms. Of the host's atoms, these have drawn together: Hf–Hf from 3.65 to 3.28 Å and Hf–Hf from 3.65 to 3.29 Å. The sheet bends by 0.5 Å across the cell."}, {"higher_by_eV": {"HSE06": 0.08}, "net_spin_μB": 0, "structure": "One S lies 0.05 Å beyond the sheet's outer plane of atoms, in line with a site of S on the sheet's far side along the normal, with 4 Hf at 2.56, 2.61, 2.69 and 2.72 Å. One Hf lies 0.53 Å outwards and 1.14 Å sideways from a site of S, with 3 S at 2.48, 2.57 and 2.61 Å and 4 Hf at 2.83, 2.89, 3.47 and 3.66 Å. A site of S is empty, and around it Hf–Hf is 3.63, 3.95 and 4.15 Å, against 3.65 Å in the perfect sheet. A site of S is empty, and around it Hf–Hf is 3.54, 3.92 and 4.13 Å, against 3.65 Å in the perfect sheet. The sheet bends by 0.5 Å across the cell."}]}, {"charge": -1, "method": "HSE06", "net_spin_μB": 1, "structure": "One Hf lies 0.50 Å outwards and 1.28 Å sideways from a site of S, with 2 S at 2.48 Å and 4 Hf at 2.87, 2.91, 3.35 and 3.55 Å. A site of S is empty, and around it Hf–Hf is 4.16, 4.26 and 4.30 Å, against 3.65 Å in the perfect sheet. The two sites are 3.65 Å apart, in one plane of atoms. Of the host's atoms, these have drawn together: Hf–Hf from 3.65 to 3.27 Å and Hf–Hf from 3.65 to 3.29 Å. The sheet bends by 0.4 Å across the cell.", "largest_moments_μB": ["Hf 0.35", "Hf 0.31", "Hf 0.05", "Hf 0.05"], "Bader_charges_e": ["Hf +0.62"], "one_electron_levels_in_the_gap_eV": {"HSE06": ["0.15: up, filled, 67% on Hf, 33% on S", "1.15: up, filled, 71% on Hf, 29% on S", "1.43: up, filled, 76% on Hf, 24% on S", "1.69: up, filled, 69% on Hf, 31% on S", "1.83: up, filled, 65% on Hf, 35% on S", "0.35: down, filled, 71% on Hf, 29% on S", "1.29: down, filled, 68% on Hf, 32% on S", "1.53: down, filled, 74% on Hf, 26% on S", "1.91: down, filled, 63% on Hf, 37% on S"]}, "charge_correction_eV": 0.34, "nearest_atoms": ["Hf -0.11 -1.51 1.55", "Hf 2.57 0.11 -0.12", "S -2.40 -0.72 1.06", "S -0.66 -3.89 1.14", "Hf -0.80 -0.22 -0.92", "Hf 0.91 -2.99 -0.72", "Hf 1.21 3.50 -0.41", "Hf -2.94 3.50 -0.58", "Hf -2.54 -2.93 -0.27", "S 2.59 2.31 1.27", "S 4.45 -0.89 1.33", "S -4.34 2.37 1.13", "S 2.63 -3.91 1.11", "S 0.92 5.37 1.25", "S -2.70 5.34 1.14", "S -0.82 4.40 -1.61", "S 0.97 1.36 -1.67", "S -2.67 1.34 -1.79", "S 2.92 -1.83 -1.73"], "next_states_found": [{"higher_by_eV": {"HSE06": 0.01}, "net_spin_μB": 1, "structure": "One S lies 0.13 Å beyond the sheet's outer plane of atoms, in line with a site of S on the sheet's far side along the normal, with 4 Hf at 2.59 (×2), 2.64 and 2.75 Å. One Hf lies 0.55 Å outwards and 1.19 Å sideways from a site of S, with 3 S at 2.46, 2.55 and 2.60 Å and 4 Hf at 2.84, 2.90, 3.44 and 3.65 Å. A site of S is empty, and around it Hf–Hf is 3.49, 3.62 and 3.92 Å, against 3.65 Å in the perfect sheet. A site of S is empty, and around it Hf–Hf is 3.60, 4.11 and 4.18 Å, against 3.65 Å in the perfect sheet. The sheet bends by 0.4 Å across the cell."}]}, {"charge": -2, "method": "HSE06", "net_spin_μB": 0, "structure": "One S lies 0.18 Å beyond the sheet's outer plane of atoms, in line with a site of S on the sheet's far side along the normal, with 4 Hf at 2.57, 2.60 (×2) and 2.77 Å. One Hf lies 0.54 Å outwards and 1.20 Å sideways from a site of S, with 3 S at 2.46, 2.54 and 2.57 Å and 4 Hf at 2.88 (×2), 3.44 and 3.60 Å. A site of S is empty, and around it Hf–Hf is 3.35, 3.39 and 3.65 Å, against 3.65 Å in the perfect sheet. A site of S is empty, and around it Hf–Hf is 3.61 and 4.21 (×2) Å, against 3.65 Å in the perfect sheet. The sheet bends by 0.4 Å across the cell.", "Bader_charges_e": ["S -1.35", "Hf +1.01"], "one_electron_levels_in_the_gap_eV": {"HSE06": ["0.66: filled, 72% on Hf, 28% on S", "1.48: filled, 74% on Hf, 27% on S", "1.52: filled, 67% on Hf, 33% on S", "1.81: filled, 65% on Hf, 36% on S", "1.86: filled, 64% on Hf, 36% on S"]}, "charge_correction_eV": 1.67, "nearest_atoms": ["S 0.10 0.32 1.25", "Hf -0.84 -2.04 1.58", "Hf -0.07 2.40 -0.30", "S -3.16 -1.35 1.11", "S -1.43 -4.49 1.21", "Hf 1.79 -0.69 -0.47", "Hf -1.59 -0.55 -0.76", "Hf -3.45 2.58 -0.47", "Hf 0.07 -3.57 -0.70", "Hf 4.12 2.82 -0.33", "S 0.34 0.66 -2.04", "S 0.16 4.47 1.30", "S 3.61 -1.50 1.19", "S 2.02 3.60 -1.38", "Hf -3.32 -3.55 -0.26", "S 1.90 -4.57 1.11", "S -3.42 4.57 1.23", "S 3.79 0.62 -1.47", "S -5.10 1.60 1.17", "S 3.92 4.65 1.38", "S 5.62 1.67 1.33", "S -1.60 3.80 -1.70", "S -1.77 -2.69 -2.14"]}], "lowest_neutral_shapes_of_the_search": [{"method": "r²SCAN+rVV10, roughly, in the small cell", "above_the_lowest_eV": 0.0, "net_spin_μB": 2, "structure": "One S lies 0.13 Å beyond the sheet's outer plane of atoms, in a hollow, with 4 Hf at 2.60, 2.62, 2.64 and 2.76 Å. One Hf lies 0.52 Å outwards and 1.13 Å sideways from a site of S, with 3 S at 2.50, 2.60 and 2.62 Å and 4 Hf at 2.83, 2.90 and 3.47 (×2) Å. A site of S is empty, and around it Hf–Hf is 3.65, 3.86 and 4.18 Å, against 3.63 Å in the perfect sheet. A site of S is empty, and around it Hf–Hf is 3.61, 4.03 and 4.27 Å, against 3.63 Å in the perfect sheet. The sheet bends by 0.2 Å across the cell."}, {"method": "r²SCAN+rVV10, roughly, in the small cell", "above_the_lowest_eV": 0.01, "net_spin_μB": 0, "structure": "One Hf lies 0.64 Å beyond the sheet's outer plane of atoms, bridging two atoms, with 2 S at 2.45 Å and 4 Hf at 2.92 (×2), 3.26 and 4.09 Å. A site of S is empty, and around it Hf–Hf is 3.30, 3.68 and 3.81 Å, against 3.63 Å in the perfect sheet. A site of S is empty, and around it Hf–Hf is 4.14 and 4.25 (×2) Å, against 3.63 Å in the perfect sheet. The two sites are 3.64 Å apart, in one plane of atoms."}, {"method": "r²SCAN+rVV10, roughly, in the small cell", "above_the_lowest_eV": 0.52, "net_spin_μB": 0, "structure": "One Hf lies 0.14 Å outwards and 1.39 Å sideways from a site of S, with 3 S at 2.48 (×2) and 2.64 Å and 4 Hf at 2.91, 2.93, 3.14 and 3.59 Å. A site of S is empty, and around it Hf–Hf is 4.22 and 4.33 (×2) Å, against 3.63 Å in the perfect sheet. The two sites are 3.64 Å apart, in one plane of atoms."}, {"method": "r²SCAN+rVV10, roughly, in the small cell", "above_the_lowest_eV": 0.58, "net_spin_μB": 4, "structure": "One Hf lies 0.52 Å outwards and 1.25 Å sideways from a site of S, with 2 S at 2.54 Å and 4 Hf at 2.86, 2.88, 3.46 and 3.56 Å. A site of S is empty, and around it Hf–Hf is 4.13 and 4.29 (×2) Å, against 3.63 Å in the perfect sheet. The two sites are 3.64 Å apart, in one plane of atoms. Of the host's atoms, these have drawn together: Hf–Hf from 3.63 to 3.27 Å. The sheet bends by 0.2 Å across the cell."}], "run_times": ["r²SCAN+rVV10 single point in our DFT code (36 atoms): 14 s on 4 vCPUs (AMD EPYC).", "r²SCAN+rVV10 rough relaxations of the search, up to eight in turn, in our DFT code, 19 runs (35 atoms): 88 to 4,825 s each on 4 vCPUs (AMD EPYC 9755).", "relaxations with a learned potential, and not DFT (35 atoms): 9 s on one shared H100.", "r²SCAN+rVV10 single point in our DFT code, 5 runs (107 to 108 atoms): 43 to 217 s each on 16 vCPUs (AMD EPYC, AMD EPYC 9755, Intel Xeon 6975P-C).", "r²SCAN+rVV10 relaxation in our DFT code, 12 runs (107 atoms): 175 to 772 s each on 16 vCPUs (AMD EPYC 9755).", "HSE06 single point in our DFT code (108 atoms): 17 s on one H200.", "HSE06 relaxation in our DFT code, 17 runs (107 atoms): 13 to 45 s each on one H100.", "HSE06 search for a lower electronic state in our DFT code, 7 runs (107 atoms): 42 to 86 s each on one H100.", "r²SCAN+rVV10 search for a lower electronic state in our DFT code, 5 runs (107 atoms): 532 to 1,479 s each on 16 vCPUs (AMD EPYC 9755, Intel Xeon 6975P-C).", "screened hybrid single point in our DFT code (108 atoms): 38 s on one H200.", "screened hybrid single point with a search for a lower electronic state in our DFT code, 5 runs (107 atoms): 53 to 137 s each on one H100.", "rev-vdW-DF2 single point in our DFT code (108 atoms): 30 s on 16 vCPUs (AMD EPYC).", "rev-vdW-DF2 relaxation with a search for a lower electronic state in our DFT code, 5 runs (107 atoms): 191 to 528 s each on 16 vCPUs (AMD EPYC 9755, Intel Xeon 6975P-C).", "r²SCAN+rVV10 spin–orbit single point in our DFT code (108 atoms): 22 s on one H100.", "r²SCAN+rVV10 spin–orbit single point with a search for a lower electronic state in our DFT code, 3 runs (107 atoms): 21 to 66 s each on one H100."]}